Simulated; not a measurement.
{"formula": "La3MnAl3Ge2", "space_group": "P-62m", "property": "altermagnetism and spin splitting", "method": {"name": "r²SCAN", "program": "dft", "known_error": "Its classing of a given order agreed with a second analysis for all 137 antiferromagnets in our tests, so it is as sure as the calculated order and structure."}, "notes": ["The remaining notes are on the crystal's structure and ground state.", "r²SCAN can give a metal moments that are too large, or that the real one lacks, and can choose the wrong order."], "values": {"is_altermagnet": false, "largest_spin_moment_within_a_sphere_μB": 3.62}, "structure": {"cell": {"a": 7.303, "c": 4.442}, "sites": [["La", "3f", 0.4092, 0, 0], ["Mn", "1a", 0, 0, 0], ["Al", "3g", 0.7731, 0, 0.5], ["Ge", "2d", "1/3", "2/3", 0.5]], "relaxed_in": "r²SCAN", "starting_structure": "a calculated one from the Alexandria database"}, "ground_state": {"method": "r²SCAN", "program": "dft", "energy_above_hull_meV_per_atom": 35, "magnetic_order": "antiferromagnetic"}, "notes_on_the_results": {"notes": ["In the calculated order, spins are opposed in all of the Mn–Mn pairs at 4.44 Å. The real crystal's pattern can be another.", "It isn't an altermagnet, since a translation takes one spin's atoms to the other's, which makes the two spins' bands the same at every k-point. None of the orders that were searched is one."]}}